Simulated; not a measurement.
{"fragment": "CH2NH", "formula": "CH3N", "face": "CsCl-type RuSi(110)", "about": "Part of a network of reactions for the thermal atomic layer deposition of RuSi on itself. The slab was cut from the crystal at rev-vdW-DF2's lattice (a = 2.931 Å), and is 6.3 Å thick, with its lowest 50% of atoms held and Ru and Si outermost. In rev-vdW-DF2 it had the lowest surface energy of 8 endings of 5 low-index faces that aren't polar, each in its smallest cell, at chemical potentials midway between those of the film's equilibria with its two neighbouring solids. In rev-vdW-DF2's tests of this slab with Cl, CO and an adatom, a finer k-mesh than the energies' moved an energy of adsorption by up to 0.03 eV (1.5%), a wider cell (where the site was the same) by 0.02 eV (1.1%), and more held layers by 0.04 eV (2.2%), where the percentages are of those energies' mean size. The film is taken to be this form of the crystal, though it may grow in another, or be amorphous.", "method": "Plane-wave PAW DFT. rev-vdW-DF2 made the structures and vibrations, from starts that learned potentials proposed, and r²SCAN+rVV10, optB88-vdW and RPBE are single points on those structures. optB88-vdW is close kin to rev-vdW-DF2, so their agreement shows little, and RPBE has no dispersion, so it binds large fragments too weakly. A star marks what is adsorbed. Each fragment is alone in its cell on a clean face, where a film that grows is crowded and rough. Energies are electronic, with no zero-point energy unless they say so. The slab is Ru32Si32, with its lowest 32 atoms held, in a cell of 0.97 nm² by 22.5 Å, with a dipole correction. Its k-mesh is 2×2 shifted for structures and 3×3 for energies, which are extrapolated from a Gaussian smearing of 0.2 eV. Each energy had a search for lower electronic states. rev-vdW-DF2's also tested for a magnet, and the other methods have spin only where it found one. Free molecules and solids were relaxed in rev-vdW-DF2 too, in cells and meshes of their own, and each method has one cutoff for them and the slab. Atoms count as bonded within 1.22 times the sum of their covalent radii plus 0.1 Å, and hollows of different stacking aren't told apart. Wavenumbers are with the slab held still, so by the reduced mass the stretch of a bond to one of its atoms is too low, by up to about half where that atom is much the lighter.", "search": "The learned potential PET-MAD relaxed 40 starts, which were made by docking it at random sites. It then tried 16 changes to the lowest. Another learned potential relaxed 96 more starts. DFT relaxed 4 of the proposed structures.", "known_errors": ["Against 9 binding energies of H, O and small molecules on Ru, Rh and Ir, derived from measurements, the mean absolute error was 0.33 eV (29% of the mean size) in rev-vdW-DF2, 0.49 (43%) in r²SCAN+rVV10, 0.33 (29%) in optB88-vdW and 0.29 (25%) in RPBE. In rev-vdW-DF2, all of them were too strong. RPBE's error is mostly that of NH₃ and two alkanes, which it binds too weakly or not at all. In rev-vdW-DF2, 7 differences between them of over 0.2 eV (0.61 on average) were 25% off, and 100% had the right sign. So rev-vdW-DF2 missed our pass mark (0.2 eV and 25%, with differences under 50% off and 85% right in sign). Trends between faces are barely tested. No measured case had a halogen, a precursor or a large ligand, or was on Mo or a compound.", "A random 75 early fragments were searched again, about three times as hard and from another seed. In rev-vdW-DF2 that found a state over 0.1 eV lower (3% of a mean formation energy) in 6 of them, by at most 0.8 eV. The larger ones among them had had about 50 to 65 starts on PET-MAD, where later ones have 112."], "adsorption_energy_eV": {"reaction": "CH2NH(g) → CH2NH*", "rev-vdW-DF2": -1.26, "r²SCAN+rVV10": -1.39, "optB88-vdW": -1.19, "RPBE": -0.39, "range": "1.00 eV, 95% of their mean size (0.20 eV without RPBE)", "signs": "agree"}, "formation_energy_eV": {"reaction": "CH4(g) + NH3(g) → CH2NH* + 2 H2(g)", "rev-vdW-DF2": 1.15, "r²SCAN+rVV10": 1.29, "optB88-vdW": 1.16, "RPBE": 2.07, "range": "0.92 eV, 65% of their mean size (0.14 eV without RPBE)", "signs": "agree"}, "desorption": {"about": "Whole, by detailed balance with an ideal gas, assuming that every collision sticks with no barrier, on 15 sites a nm². It may react sooner. The adsorbate's atoms vibrate harmonically on a rigid slab, with imaginary modes and those under 50 cm⁻¹ raised to that, which understates the entropy of what is loosely bound.", "°C": [200, 300, 400], "rev-vdW-DF2_zero_point_change_on_adsorbing_eV": 0.08, "free_energy_of_adsorption_at_10_Pa_eV": {"rev-vdW-DF2": [0.12, 0.39, 0.67], "r²SCAN+rVV10": [-0.02, 0.26, 0.53], "optB88-vdW": [0.19, 0.46, 0.74]}, "log10_rate_constant_per_s": {"rev-vdW-DF2": [5.4, 7.6, 9.1], "r²SCAN+rVV10": [4.0, 6.4, 8.1], "optB88-vdW": [6.2, 8.2, 9.6], "range": [2.2, 1.8, 1.5]}, "unbound_at_this_structure_or_too_weakly_bound_for_a_rate_in": ["RPBE"]}, "in_rev-vdW-DF2": {"bonded": "C to 1 Ru; N to 1 Ru and 1 Si", "bonds_to_the_slab_Å": {"C1–Ru(s)": [2.16], "N4–Si(s)": [1.83], "N4–Ru(s)": [2.22]}, "own_bonds_Å": {"C1–H2": 1.1, "C1–H3": 1.1, "C1–N4": 1.47, "N4–H5": 1.03}, "bader_charge_e": -0.85, "bader_charges_e": {"C1": 0.13, "H2": 0.0, "H3": 0.01, "N4": -1.37, "H5": 0.36}, "work_function_eV": {"clean": 5.14, "with_it": 4.66}, "d_band_centre_of_the_bonded_atoms_when_clean_eV": -1.33, "largest_move_of_a_slab_atom_Å": 0.21, "wavenumbers_cm-1": "200 256 348 464 540 690 744 959 1037 1127 1228 1430 2930 3001 3286", "poses_and_their_eV_above_it_on_the_structures_mesh": [["C to 1 Ru; N to 1 Ru and 1 Si", 0.0], ["N to 1 Ru", 0.01], ["C to 1 Si; N to 1 Ru and 1 Si", 0.33], ["C to 1 Ru; N to 1 Ru and 1 Si", 0.36]], "structure_Å": "C1 0.00 0.00 1.88; H2 -0.16 0.96 2.40; H3 0.60 -0.67 2.51; N4 -1.27 -0.62 1.50; H5 -1.88 -0.95 2.26; Ru(s) 0.84 0.21 -0.10; Si(s) -1.95 0.31 0.09; Ru(s) -0.84 -2.12 -0.08"}, "run_times": ["a search for a fragment's poses with the learned potential PET-MAD (69 atoms): 306 s on 16 vCPUs (Intel Xeon).", "relaxations with a learned potential, and not DFT (69 atoms): 12 s on one shared H100.", "rev-vdW-DF2 relaxation of a slab, 5 runs (64 to 69 atoms): 22 to 224 s each on 16 vCPUs (AMD EPYC, Intel Xeon).", "rev-vdW-DF2 single point on a slab, with a search for lower electronic states, 4 runs (64 to 69 atoms): 13 to 464 s each on 16 vCPUs (AMD EPYC, Intel Xeon).", "r²SCAN+rVV10 single point on a slab, with a search for lower electronic states, 2 runs (64 to 69 atoms): 57 to 157 s each on 16 vCPUs (AMD EPYC).", "optB88-vdW single point on a slab, with a search for lower electronic states, 2 runs (64 to 69 atoms): 25 to 34 s each on 16 vCPUs (AMD EPYC).", "RPBE single point on a slab, with a search for lower electronic states, 2 runs (64 to 69 atoms): 15 to 38 s each on 16 vCPUs (AMD EPYC, Intel Xeon).", "rev-vdW-DF2 force constants of an adsorbate by finite differences in the DFT code (69 atoms): 389 s on 16 vCPUs (Intel Xeon)."]}